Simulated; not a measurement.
{"formula": "CaZrO3", "space_group": "R3c", "property": "refractive index and optical absorption", "method": {"name": "r²SCAN by independent particles, moved to HSE06's gap, without excitons, local fields, phonons or spin–orbit coupling", "program": "dft", "known_error": "In our tests on 54 crystals with direct gaps over 1.2 eV, it missed the refractive index measured below the gap by 3% on average, while Abbe numbers were about a quarter too high, and absorption near the edge was often only half the measured."}, "notes": ["The onsets share the error of HSE06's gap. In our tests on 19 crystals other than halides to which it gave over 6 eV, HSE06 missed the measured gap, mostly an edge of absorption, by 0.65 eV on average, and was usually too narrow.", "Coordinates of k are in the reciprocal axes of the conventional cell.", "The remaining notes are on the crystal's structure and ground state.", "The gap in r²SCAN is typically 20 to 30% too narrow, by our tests."], "structure": {"cell": {"a": 5.653, "c": 14.361}, "sites": [["Ca", "6a", 0, 0, 0], ["Zr", "6a", 0, 0, 0.2253], ["O", "18b", 0.075, 0.3481, 0.2942]], "relaxed_in": "r²SCAN", "starting_structure": "a calculated one from the Open Quantum Materials Database"}, "values": {"refractive_index_at_long_wavelengths": 1.96, "electronic_permittivity": 3.84, "refractive_index_at_589_nm": 2.0, "refractive_index_at_589_nm_by_polarisation": {"across c": 2.01, "along c": 1.97}, "birefringence_at_long_wavelengths": 0.04, "birefringence_at_589_nm": 0.043, "abbe_number": 40, "onset_of_direct_absorption_at_1_per_μm_eV": 6.18, "onset_above_band_gap_eV": 0.11, "onset_of_direct_absorption_at_10_per_μm_eV": 6.28, "direct_absorption_at_589_nm_per_μm": 0, "efficiency_of_an_ideal_solar_cell_0.5_μm_thick_by_direct_absorption_percent": 0.0}, "measured": ["Measured on CaZrO3 (orthorhombic perovskite, Pnma): refractive index 2.06 (at 589 nm, greatest principal value).", "Measured on CaZrO3 (orthorhombic perovskite, Pnma): refractive index 2.05 (at 589 nm, least principal value)."], "ground_state": {"method": "r²SCAN", "program": "dft", "energy_above_hull_meV_per_atom": 12, "magnetic_order": "none"}, "notes_on_the_results": {"notes": ["Every transition is moved up by 1.11 eV, which makes the least direct gap 6.18 eV, as in HSE06. The band gap in HSE06 is 6.07 eV, and without phonons nothing is absorbed between the two.", "The transition across r²SCAN's least direct gap, at a point near k = (0.05, 0.16, 0.04), is weak: its Kane energy 2|p|²/m is 0.15 eV, as a mean over polarisations (0.21 across c and 0.03 along c). The first transition at that point whose mean Kane energy is 1 eV or more lies 0.47 eV higher.", "The polarisations' onsets lie close together: their spread, from where one reaches 1 per μm to where all do, is 0.02 eV.", "Up to 13 eV, the mean ε₂, smoothed, has peaks of 6.8 at 7.9 eV, 4.2 at 9.8 eV and 5.7 at 11.2 eV.", "The remaining notes are on the crystal's structure and ground state.", "The crystal lies 12 meV per atom above another structure of this formula, a measured one (COD 1532747) in space group Pnma."]}, "run_times": {"this_property": ["HSE06 single point with band energies (10 atoms, 50 k-points, bands at 4 k-points): 13 s on 16 vCPUs (AMD EPYC).", "r²SCAN single point with independent-particle optics, 2 runs (10 atoms, 5×5×5 k-mesh): 13 s (1 k-point for the optics, 40 empty bands) and 3.4 min (50 empty bands) on 4 vCPUs (Intel Xeon).", "Together these used 18 vCPU-minutes."]}}